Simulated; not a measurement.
{"property": "migration barrier of a dopant or an impurity", "host": "Si2N2O", "host_structure": "orthorhombic", "guest": "Ni", "defect": "interstitial Ni", "charge": 1, "unpaired_electrons": 1, "choice_of_charge": "A rough first look in r²SCAN tried the charges +2, +1 and 0. This one was taken as the lowest of those over part of the gap. It needn't be the stable one at a given Fermi level.", "definition": "The highest point of the lowest path that was found on which the guest can travel without end in at least one direction, counted from the defect's lowest form (a form is a relaxed local minimum), at a fixed charge and spin. As for diffusion in equilibrium, the path needn't pass through that form, though a guest that starts there has to get out of it first. The guest may take a host atom's site while that atom stays beside it (within 3.3 Å for the lowest form, unless the path has a lower one, and about 4.7 Å on the way, or 0.3 Å more in the larger cell). It leaves out the energy to form the defect, and any trapping at others.", "method": "Plane-wave PAW DFT in our DFT code, on the host's r²SCAN lattice, with the supercell fixed and all atoms free. Forms were relaxed from many starts and joined by climbing-image elastic bands, in r²SCAN at 420 eV, in 80 sites with one mean-value k-point. The search then went on from its low forms and hops in 240 sites with the Γ point. In all it took 125 relaxations and 68 bands in r²SCAN. r²SCAN's barrier is from single points on the deciding structures, at 520 eV with one mean-value k-point. HSE06's adds to each of those the change from r²SCAN to HSE06 in the 80-site cell, where both relaxed the forms and the bands. HSE06 had no search of its own. The number of unpaired electrons was held, and a path on which it changes could be lower. A charged cell has a uniform background, and no correction, which would nearly cancel in a barrier. There is no zero-point, thermal, spin–orbit or added dispersion term.", "known_errors": "Against measured barriers of interstitials, r²SCAN missed 13 in covalent semiconductors, mostly silicon, by 0.11 eV on average (at worst 0.75 too low); 5 of H, Li and He in TiO₂, SnO₂ and In₂O₃ by 0.42 eV on average (at worst 1.15 too low); and 10 loosely measured ones, most in nitrides, by 0.43 eV on average (at worst 1.15 too low). HSE06 did about as well. None was of a halogen or in HfO₂, ZrO₂ or Al₂O₃, and a measured barrier can include trapping or be along a harder direction. The search can miss a lower form or path. A second one, with other random starts and twice the effort, moved 3 of 97 barriers by over 0.1 eV. VASP, on the same structures, came within 0.02 eV of 18 r²SCAN barriers of closed-shell defects in hosts with a gap, on average, and 0.11 at worst.", "migration_barrier_eV": {"r2SCAN": 0.18, "HSE06": 0.15}, "r2SCAN_barrier_is_for_travel": "along [0 0 1]", "directions": {"about": "These are r²SCAN's as relaxed, and those by extent count from form A. Directions and planes are in the conventional cell, and stand for their equivalents, which together may span more dimensions than one path does. All but the lowest had a lighter search, and so are upper bounds.", "r2SCAN_barriers_by_extent_of_travel_eV": {"along [0 0 1]": 0.18, "within the (1 0 0) plane": 2.64}}, "path": {"about": "Structures and energies here are r²SCAN's as relaxed, before the final single points, and energies count from form A. A letter stands for all of a form's copies by symmetry, and a hop may be taken either way. Up to five of the lowest forms are listed, with those on the path. Other atoms than those named may lie well off their sites.", "forms": {"A": {"r2SCAN_energy_eV": 0.0, "is": "Ni between the sites. Nearest to the guest are 1 O at 2.04 Å, 2 N at 2.10 to 2.20 Å, 1 Si at 2.51 Å and 1 O at 2.52 Å."}, "B": {"r2SCAN_energy_eV": 0.01, "is": "Ni between the sites. Nearest to the guest are 2 N at 2.10 Å, 1 O at 2.14 Å and 1 O at 2.51 Å."}, "C": {"r2SCAN_energy_eV": 0.03, "is": "Ni between the sites. Nearest to the guest are 2 O at 1.94 to 2.00 Å."}}, "hops": [{"hop": 1, "between": ["A", "C"], "largest_moves": "Ni by 1.1 Å", "r2SCAN_energies_along_it_eV": [0.0, 0.06, 0.18, 0.08, 0.03], "is_the_highest": true}, {"hop": 2, "between": ["A", "C"], "largest_moves": "Ni by 1.8 Å", "r2SCAN_energies_along_it_eV": [0.0, 0.1, 0.18, 0.11, 0.03]}], "a_sequence_of_hops_that_repeats": [1, 2], "at_the_highest_saddle": "Nearest to the guest are 2 O at 1.98 to 2.15 Å and 1 N at 2.18 Å."}, "r2SCAN_as_relaxed_by_sites_in_the_supercell_eV": {"80": 0.18, "240": 0.18, "80, for the larger cell's form and saddle": 0.18}, "structures": {"about": "The cells are the host's r²SCAN ones. The atoms are those within 4.5 Å of the guest, in Å from it, as r²SCAN relaxed them. The saddle needn't lie beside the lowest form.", "space_group": "Cmc2_1 (36)", "conventional_cell_ang": [[8.884, 0.0, 0.0], [0.0, 5.501, 0.0], [0.0, 0.0, 4.856]], "supercell_ang": [[8.884, 11.003, 0.0], [8.884, -11.003, 0.0], [8.884, 0.0, -14.568]], "lowest_form": ["Ni 0.00 0.00 0.00", "O 0.52 -1.95 0.30", "N -1.35 1.59 -0.19", "N -1.91 -1.08 -0.21", "Si -2.41 0.41 0.59", "O 0.50 1.17 -2.18", "Si -1.08 1.50 -1.93", "Si -1.08 -2.39 0.58", "N 2.36 1.58 -0.19", "O 0.49 1.14 2.70", "N -2.04 0.26 2.25", "Si 2.09 1.49 -1.91", "N 3.01 -1.13 -0.21", "Si 2.12 -2.38 0.55", "Si -2.36 -1.26 -1.90", "N -2.02 0.26 -2.65", "Si -1.05 3.17 0.56", "Si 3.38 0.38 0.55", "Si -1.08 1.49 2.99", "O 0.51 3.50 0.30", "N -1.44 -2.50 2.23", "N 2.99 0.23 2.22", "Si 2.07 3.14 0.55", "N -1.43 -2.50 -2.63", "Si 2.07 1.47 2.98", "N -1.44 2.99 2.22", "N 3.01 0.24 -2.64", "O -3.95 0.72 0.27", "Si -2.39 -1.27 3.00", "Si 3.38 -1.27 -1.89", "N -1.43 -3.87 -0.20", "N 2.45 -2.51 2.22", "N -1.45 3.00 -2.64", "N 2.44 -2.51 -2.63", "N 2.44 2.98 2.22"], "highest_saddle": ["Ni 0.00 0.00 0.00", "O 0.35 -1.81 0.72", "O 0.31 1.37 -1.63", "N -2.01 -0.82 0.16", "N -1.62 1.89 0.19", "Si -1.30 1.76 -1.51", "Si -1.25 -2.17 0.98", "Si -2.55 0.65 0.97", "N 2.24 1.84 0.20", "N 2.81 -0.88 0.19", "Si 1.92 1.73 -1.49", "Si 1.96 -2.16 0.96", "Si -2.52 -1.02 -1.51", "N -2.19 0.50 -2.26", "Si 3.21 0.62 0.96", "O 0.33 1.38 3.11", "N -2.18 0.49 2.63", "N -1.60 -2.27 -2.25", "N 2.81 0.48 -2.24", "Si 3.20 -1.04 -1.49", "Si -1.24 3.40 0.96", "O 0.33 3.70 0.69", "N -1.62 -2.27 2.63", "N 2.83 0.47 2.63", "N 2.26 -2.28 -2.23", "N -1.63 -3.64 0.19", "Si 1.90 3.38 0.96", "Si -1.24 1.73 3.39", "N 2.29 -2.29 2.63", "Si 1.90 1.71 3.38", "Si -1.25 -3.79 -1.49", "O -4.11 0.90 0.68", "N -1.61 3.26 -2.25", "N 2.27 -3.65 0.19", "Si -2.55 -1.03 3.39", "N -1.61 3.23 2.62", "O 0.32 -4.11 -1.71", "Si 1.90 -3.79 -1.49"]}, "warnings_in_any_run_including_those_set_aside": {"cutoff_below_recommended": "The cutoff of 420 eV is below the recommended 500 eV.", "changed_orbitals": "An atom's p, d or f electrons moved to other orbitals or atoms between two SCF runs.", "changed_spin": "The magnetic moment of an atom or the cell changed by 0.5 Bohr magnetons between two SCF runs.", "lost_moment": "An atom or the cell lost its initial magnetic moment.", "neb_electronic_states": "The barrier may be based on energies from two different electronic states.", "neb_end_point": "The first end point is at least 4.346 eV higher than another geometry on the same side of the energy maximum, so the barrier from this end point is underestimated."}, "run_times": ["a first look at one charge, with several r²SCAN relaxations side by side, in our DFT code (81 atoms): 331 s on 16 vCPUs (AMD EPYC).", "a stretch of the search, which is many r²SCAN relaxations and elastic bands, in our DFT code, 3 runs (81 to 241 atoms): 3,964 to 6,607 s each on 16 vCPUs (AMD EPYC).", "r²SCAN single point, in our DFT code, 2 runs (81 atoms): 17 to 19 s each on 16 vCPUs (AMD EPYC).", "r²SCAN single point, at the higher cutoff and on the finer mesh, in our DFT code, 4 runs (241 atoms): 79 to 106 s each on 16 vCPUs (AMD EPYC).", "relaxations in r²SCAN and then in HSE06, in our DFT code, 2 runs (81 atoms): 143 to 159 s each on 16 vCPUs (AMD EPYC).", "elastic bands in r²SCAN and then in HSE06, with their ends' relaxations, in our DFT code, 2 runs (81 atoms): 569 to 829 s each on 16 vCPUs (AMD EPYC).", "HSE06 single point, in our DFT code (81 atoms): 93 s on 16 vCPUs (AMD EPYC)."]}